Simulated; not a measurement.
{"formula": "PdP2", "space_group": "C2/c", "property": "point defect", "of": {"defect": "Si on P's site"}, "method": {"name": "r²SCAN supercell at one k-point, searched from several starting structures in PBEsol, corrected for its size, and set against HSE06's band edges", "program": "VASP 6.6.1, with our DFT code for the band edges and the permittivity, and pydefect 0.10.1 for the correction", "known_error": "Twenty-four acceptors' levels were 0.26 eV from measured ones on average, and mostly too deep; formation energies were 0.5 eV off for Schottky and Frenkel pairs, nearly all in halides, and a like calculation of neutral oxygen vacancies was 0.8 eV off."}, "notes": ["Charges from +1 to −1 were calculated, in a supercell of 54 atoms whose images lie 10.0 Å apart. There, at one mean-value k-point, away from Γ, VASP relaxed eight defect structures with PBEsol, and then, with r²SCAN, the best at each charge that the defect held. A relaxation stops, often at its first step in the second functional, once it is predicted to gain under 4 meV more in the first or 8 meV in the second, and that gain is counted. One that runs out of steps may have up to 50 meV left. The size correction (after Kumagai and Oba) uses a static permittivity of 18 to 21 by axis.", "This method can miss carriers that trap themselves on low-spin Co in its oxides, so it may miss one on Pd here, and a shallow level may in truth be deep.", "Only the nearest neighbours are listed, so longer bonds may be left out."], "values": {"host_band_gap_eV": 1.0, "stable_charges": [0, -1], "transition_levels": [{"charges": "0/-1", "above_valence_band_eV": 0.02, "below_conduction_band_eV": 0.98, "kind": "shallow acceptor"}], "formation_energy_with_fermi_level_at_valence_band_top_eV": {"0": 1.16, "-1": 1.19}, "formation_energy_with_fermi_level_in_mid_gap_eV": 0.69, "growth_for_these_energies": {"favours_the_defect": "most", "chemical_potentials_from_elements_at_0_K_eV": {"Si": -0.1, "P": -0.26}, "in_equilibrium_with": ["solid SiP from the Materials Project", "solid Pd₂Si from the Materials Project"]}}, "structure": {"cell": {"a": 6.894, "b": 5.864, "c": 5.887, "beta": 121.67}, "sites": [["Pd", "4c", 0.25, 0.25, 0], ["P", "8f", 0.1862, 0.1241, 0.334]], "relaxed_in": "r²SCAN", "starting_structure": "a calculated one from the Materials Project"}, "ground_state": {"method": "r²SCAN", "program": "our DFT code", "energy_above_hull_meV_per_atom": 0, "magnetic_order": "none"}, "notes_on_the_results": {"notes": ["Aligned by the mean electrostatic potential, HSE06's valence-band top lies 0.43 eV below r²SCAN's, and its conduction-band bottom 0.01 eV above r²SCAN's, whose gap is 0.56 eV with the supercell's settings. Unless it is said below, a deep level stays put while those edges move, so its depth changes by that edge's shift.", "The level (0/−1) is shallow: no deeper state of its hole was found by a search that began in PBEsol, and a hydrogen-like model with a calculated band mass of 0.69 free-electron masses binds it by roughly 0.024 eV.", "At a charge of −1, it has 2 P at 2.28 Å and 2 Pd at 2.37 Å, where P had 2 P at 2.22 Å and 2 Pd at 2.35 Å.", "The remaining notes are on the crystal's structure and ground state.", "At its size, the gap in r²SCAN is typically 20 to 40% too narrow, by our tests, and can be under half the real one."]}, "run_times": {"this_property": ["Our DFT code, r²SCAN single point (6 atoms, 100 k-points): 6 s on 4 vCPUs (AMD EPYC).", "Our DFT code, HSE06 single point with band energies (6 atoms, 150 k-points, bands at 10 k-points): 81 s on 16 vCPUs (AMD EPYC).", "Our DFT code, r²SCAN single point with band energies (6 atoms, 175 k-points, bands at 4 k-points): 6 s on 4 vCPUs (AMD EPYC).", "Our DFT code, r²SCAN DFPT Γ-point phonons, permittivity and Born charges with their ground state (6 atoms, 216 k-points, 405-point k-mesh for the density and further k-points of its own for the field's response): 43 s on 16 vCPUs (AMD EPYC).", "pydefect, finite-size charge corrections, 7 runs: 2 s each on 4 vCPUs (Intel Xeon), summing to 14 s.", "Its runs, timed or not, include those on the perfect crystal, and any on an element, but not those behind its hull of competing phases."]}}